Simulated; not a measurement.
{"material": "amorphous Al₄₄Zn₃₀Hf₂₆ oxide", "family": "optical oxide films and glasses", "design": {"base": "Al", "second": "Zn", "second_percent": 30, "third": "Hf", "third_percent": 26, "fourth": null, "fourth_percent": 0}, "nominal_atomic_percent": {"Al": 17.74, "Hf": 10.48, "O": 59.68, "Zn": 12.1}, "method": "One cell of this glass, which learned potentials quenched from the melt and DFT then relaxed. One cell's values scatter about the glass's. Springs kept the hot anions from pairing. So fast a quench leaves more disorder than a real glass has, and the composition may really crystallise or unmix. VASP then calculated the cells in r²SCAN+rVV10 at one k-point, without spin. A cell counts as relaxed if no force is over 0.15 eV/Å. A learned potential proposes how the ions follow a strain or a field, and directions in which it slides are pinned. That can leave one cell's modulus a fifth too high. The moduli are Voigt's averages, an upper bound. Neighbours are counted within 1.32 times the cation's usual distance to its three nearest anions, and their means are over the cations. The mean bond length averages each kind of bond's median. The formation energy is from the elements' crystals and molecules, whose runs had their own cutoff and k-meshes, with no correction. The electrons' responses are plain r²SCAN's. The spectrum is of independent electrons on a finer mesh, with the empty bands raised by HSE06's shift. Tauc's line is fitted where α is 30,000 to 200,000 per cm, and no gap is given where it ends well below the cells' lowest transitions. The index is at 633 nm, from ε∞ in a finite field, with that spectrum's dispersion.", "check_against_measurements": {"summary": "Against measurements on dense films and bulk glasses of oxides and oxynitrides, this method's mean error, and its root-mean-square error in a change, were: density 1% low and 5% (45 cases); Young's modulus 18% low and 21% (29 cases); index 1% high and 3% (34 cases); dielectric constant κ 3% low and 37% (76 cases); Tauc gap 13% low and 23% (31 cases, and 1 with no value). Over amorphous materials of all sorts, they were 1% high and 2% for 50 bond lengths, and 1% high and 13% for 53 coordination numbers. No formation energy or thermal conductivity was compared.", "properties": {"density": {"bar": "met", "least_change_taken_as_resolved": "12%"}, "Young's modulus": {"bar": "missed, with an error in a change of 21% (23% among films), against a bar of 11% and 64% for predicting no change", "least_change_taken_as_resolved": "26%"}, "refractive index": {"bar": "missed, with an error in a change of 4.1% among films, against a bar of 3.5% and 19% for predicting no change", "least_change_taken_as_resolved": "7%"}, "dielectric constant κ": {"bar": "missed, with an error in a change of 37% (45% among films), against a bar of 15% and 90% for predicting no change", "least_change_taken_as_resolved": "57%"}, "Tauc gap": {"bar": "missed, with an error in a change of 23%, against a bar of 9% and 39% for predicting no change", "least_change_taken_as_resolved": "26%"}, "mean bond length": {"bar": "missed, with an error in a change of 2.7% among films, against a bar of 2% and 22% for predicting no change", "least_change_taken_as_resolved": "4%"}, "mean coordination number": {"bar": "missed, with an error in a change of 13% (15% among films), against a bar of 10% and 69% for predicting no change", "least_change_taken_as_resolved": "17%"}}}, "atoms_in_the_cell": {"Al": 18, "Hf": 10, "O": 60, "Zn": 13}, "density_g_per_cm3": 5.946, "youngs_modulus_gpa": 156.215, "mean_coordination": 5.049, "mean_bond_length_angstrom": 1.956, "formation_energy_ev_per_atom": -2.963, "static_dielectric_constant": 12.798, "refractive_index": 1.889, "tauc_gap_ev": 4.625, "bulk_modulus_gpa": 134.448, "shear_modulus_gpa": 59.791, "electronic_dielectric_constant": 3.484, "hse06_gap_between_levels_at_gamma_ev": 4.634, "failures": [], "structure_from_the_learned_potential": {"cubic_cell_side_angstrom": 10.468, "positions_angstrom": {"Al": [[4.592, 0.759, 8.683], [0.065, 9.708, 6.103], [1.396, 9.755, 3.41], [6.334, 9.953, 4.243], [2.115, 6.702, 9.858], [6.606, 2.519, 8.157], [3.663, 6.305, 5.201], [8.056, 3.501, 0.707], [4.79, 6.87, 0.435], [2.775, 2.424, 6.653], [6.465, 4.863, 5.797], [10.003, 5.496, 9.396], [3.448, 7.72, 2.374], [2.107, 2.68, 9.636], [8.052, 7.679, 5.703], [8.073, 8.055, 9.866], [8.273, 1.865, 5.98], [9.688, 2.419, 8.833]], "Hf": [[5.794, 5.156, 2.783], [4.481, 10.415, 1.364], [1.57, 10.278, 9.362], [4.988, 3.058, 0.341], [1.888, 4.59, 1.621], [3.336, 9.562, 6.319], [0.99, 4.673, 6.798], [10.358, 1.77, 1.667], [8.921, 4.753, 4.002], [5.301, 7.622, 7.949]], "O": [[1.436, 3.034, 2.912], [8.972, 2.109, 10.444], [0.8, 5.687, 0.134], [6.549, 3.213, 1.71], [5.224, 5.691, 4.779], [1.422, 8.328, 9.966], [9.182, 0.298, 6.165], [3.157, 3.863, 0.057], [6.408, 7.344, 9.763], [4.265, 8.605, 0.562], [7.054, 1.087, 4.77], [2.479, 3.507, 8.07], [9.034, 3.288, 2.3], [2.845, 6.56, 1.124], [1.06, 9.429, 7.567], [6.679, 3.214, 6.522], [0.767, 1.582, 8.788], [6.066, 0.843, 7.563], [7.585, 8.716, 4.328], [7.916, 5.925, 5.564], [4.123, 1.88, 1.856], [3.193, 0.865, 7.333], [9.141, 7.012, 8.915], [1.611, 9.735, 5.163], [4.829, 2.672, 8.695], [6.973, 8.296, 7.001], [8.352, 1.959, 7.81], [0.136, 5.479, 2.686], [10.049, 4.087, 8.316], [5.933, 10.13, 2.578], [5.673, 0.832, 10.333], [7.76, 5.861, 2.715], [6.911, 3.986, 4.158], [4.303, 9.389, 8.245], [9.759, 8.115, 6.009], [3.112, 1.001, 9.918], [3.84, 6.559, 9.198], [8.807, 8.089, 1.023], [3.778, 4.501, 2.648], [1.168, 6.187, 8.232], [5.477, 5.18, 0.538], [2.907, 9.466, 2.573], [1.168, 2.734, 6.105], [4.84, 10.018, 5.187], [8.142, 9.714, 9.371], [8.499, 0.573, 2.05], [0.914, 3.044, 0.445], [0.066, 5.48, 5.264], [0.225, 8.482, 2.987], [2.721, 7.093, 3.928], [5.101, 7.038, 2.314], [3.828, 2.467, 5.26], [3.929, 7.619, 6.399], [0.434, 0.721, 3.342], [9.193, 2.959, 4.99], [8.628, 5.066, 0.049], [0.556, 0.096, 0.604], [6.93, 3.406, 9.668], [2.858, 5.141, 6.202], [5.788, 5.562, 7.519]], "Zn": [[7.642, 0.496, 0.287], [0.079, 7.705, 7.779], [6.805, 5.357, 9.426], [0.775, 6.81, 3.982], [8.638, 9.207, 2.746], [5.442, 1.661, 5.759], [7.445, 2.127, 3.123], [9.23, 6.244, 1.531], [3.407, 2.762, 3.429], [3.966, 4.81, 8.055], [0.48, 2.304, 4.446], [7.689, 10.142, 7.565], [0.25, 8.621, 0.994]]}}, "structure_relaxed_by_dft": {"cubic_cell_side_angstrom": 10.445, "positions_angstrom": {"Al": [[4.586, 0.757, 8.663], [0.071, 9.69, 6.078], [1.39, 9.736, 3.39], [6.317, 9.918, 4.249], [2.106, 6.681, 9.838], [6.594, 2.511, 8.139], [3.653, 6.292, 5.187], [8.036, 3.492, 0.708], [4.793, 6.86, 0.428], [2.76, 2.419, 6.647], [6.453, 4.846, 5.786], [9.976, 5.48, 9.365], [3.447, 7.719, 2.353], [2.097, 2.673, 9.619], [8.039, 7.655, 5.699], [8.053, 8.04, 9.842], [8.249, 1.869, 5.968], [9.675, 2.402, 8.814]], "Hf": [[5.787, 5.148, 2.775], [4.474, 10.398, 1.363], [1.611, 10.255, 9.332], [4.97, 3.054, 0.341], [1.881, 4.588, 1.615], [3.302, 9.53, 6.317], [0.984, 4.662, 6.779], [10.339, 1.766, 1.668], [8.908, 4.74, 3.989], [5.278, 7.608, 7.937]], "O": [[1.425, 3.019, 2.898], [8.961, 2.101, 10.424], [0.785, 5.675, 0.134], [6.528, 3.214, 1.71], [5.222, 5.687, 4.772], [1.397, 8.304, 9.919], [9.167, 0.304, 6.15], [3.15, 3.873, 0.04], [6.385, 7.346, 9.754], [4.233, 8.584, 0.57], [7.039, 1.068, 4.774], [2.452, 3.501, 8.056], [9.014, 3.286, 2.288], [2.824, 6.545, 1.126], [1.094, 9.414, 7.53], [6.677, 3.205, 6.506], [0.771, 1.558, 8.767], [6.051, 0.835, 7.552], [7.572, 8.685, 4.321], [7.903, 5.903, 5.561], [4.102, 1.879, 1.85], [3.186, 0.863, 7.326], [9.106, 6.99, 8.884], [1.61, 9.706, 5.137], [4.814, 2.689, 8.655], [6.949, 8.273, 6.989], [8.335, 1.947, 7.798], [0.142, 5.46, 2.676], [10.022, 4.069, 8.293], [5.926, 10.109, 2.58], [5.66, 0.835, 10.301], [7.751, 5.852, 2.709], [6.89, 3.966, 4.145], [4.26, 9.366, 8.255], [9.743, 8.101, 6.002], [3.125, 1.03, 9.904], [3.83, 6.542, 9.182], [8.786, 8.08, 1.018], [3.774, 4.491, 2.632], [1.158, 6.163, 8.216], [5.469, 5.168, 0.53], [2.903, 9.465, 2.564], [1.147, 2.716, 6.11], [4.818, 9.991, 5.189], [8.141, 9.695, 9.342], [8.484, 0.58, 2.048], [0.905, 3.049, 0.437], [0.061, 5.474, 5.245], [0.22, 8.466, 2.969], [2.728, 7.086, 3.912], [5.096, 7.024, 2.301], [3.812, 2.467, 5.257], [3.908, 7.596, 6.396], [0.416, 0.712, 3.341], [9.172, 2.955, 4.974], [8.599, 5.055, 0.037], [0.592, 0.106, 0.606], [6.91, 3.376, 9.655], [2.851, 5.119, 6.183], [5.782, 5.548, 7.511]], "Zn": [[7.634, 0.498, 0.278], [0.09, 7.706, 7.782], [6.797, 5.339, 9.389], [0.782, 6.8, 3.974], [8.622, 9.188, 2.743], [5.419, 1.646, 5.746], [7.42, 2.111, 3.121], [9.218, 6.234, 1.519], [3.385, 2.756, 3.431], [3.971, 4.771, 8.067], [0.483, 2.286, 4.444], [7.691, 10.121, 7.532], [0.245, 8.623, 0.982]]}}, "run_times": ["melt and quench on the learned potential PET-MAD-S 1.6 (with VASP's single points, to correct its pressure), 6 runs (99 to 102 atoms): 7,005 to 9,518 s each on 4 vCPUs (AMD EPYC).", "r²SCAN+rVV10 relaxation in VASP, 6 runs (99 to 102 atoms): 559 to 1,709 s each on 16 vCPUs (AMD EPYC, Intel Xeon).", "r²SCAN response to a field in VASP, 4 runs (99 to 102 atoms): 1,364 to 1,686 s each on 16 vCPUs (AMD EPYC).", "r²SCAN+rVV10 force constants in VASP, 4 runs (99 to 102 atoms): 823 to 1,347 s each on 16 vCPUs (AMD EPYC, Intel Xeon).", "r²SCAN+rVV10 elastic constants in VASP, 6 runs (99 to 102 atoms): 1,846 to 2,462 s each on 16 vCPUs (AMD EPYC, Intel Xeon).", "HSE06 levels in VASP, 4 runs (99 to 102 atoms): 199 to 228 s each on 16 vCPUs (AMD EPYC).", "r²SCAN optical spectrum in VASP, 4 runs (99 to 102 atoms): 517 to 890 s each on 16 vCPUs (AMD EPYC, Intel Xeon)."]}